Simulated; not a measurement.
{"formula": "BiCrO4F", "space_group": "C2/m", "property": "surface energy and band edges", "of": {"face": "(0 0 1)", "termination": "O, with CrO at 1.58 Å beneath it as cut"}, "method": {"name": "r²SCAN on a slab, with HSE06 for the band edges that are marked so", "program": "dft", "known_error": "In our tests on ten faces, ionisation energies were on average 0.4 eV off in HSE06 and 0.8 in r²SCAN, and up to 1.1 and 1.7 too low (MgO), and seven faces' affinities 0.3 and 0.4 eV off on average, and up to 0.9 and 1.2; the surface energy is untested."}, "notes": ["The cut isn't flat, but goes round some atoms.", "The cut breaks 5.8 Bi–O (2.30 Å) bonds per nm², for the two new faces together.", "The slab is bare and stoichiometric. A learned potential (PET-OMat) chose its cut and starting positions, from which r²SCAN relaxed it, with its middle held. A reconstruction may have been missed."], "values": {"surface_energy_J_per_m2": 0.32, "ionisation_energy_eV": 8.59, "electron_affinity_eV": 6.12, "ionisation_energy_hse06_eV": 9.15, "electron_affinity_hse06_eV": 5.78, "gap_at_face_eV": 2.46, "tensile_surface_stress_averaged_over_directions_N_per_m": 0.4, "outer_atoms_move_out_from_slab_middle_A": {"O": -0.16}}, "structure": {"cell": {"a": 9.503, "b": 7.255, "c": 6.776, "beta": 106.58}, "sites": [["Bi", "4i", 0.2037, 0, 0.1262], ["Cr", "4i", 0.3495, 0, 0.7166], ["O", "4i", 0.2476, 0, 0.4778], ["O", "4i", 0.4801, 0, 0.2741], ["O", "8j", 0.1885, 0.3193, 0.1558], ["F", "4i", 0.0143, 0, 0.8213]], "relaxed_in": "r²SCAN", "starting_structure": "a calculated one from the Alexandria database", "slab": {"atoms": 42, "thickness_A": 19.5, "surface_cell": {"a": 5.98, "b": 5.98, "gamma": 105.3}}}, "ground_state": {"method": "r²SCAN", "program": "dft", "energy_above_hull_meV_per_atom": 0, "magnetic_order": "none"}, "notes_on_the_results": {"notes": ["The values leave out spin–orbit coupling, which takes the crystal's gap from 2.46 to 2.39 eV, and can move both band edges.", "The remaining notes are on the crystal's structure and ground state.", "Without spin–orbit coupling, a wide gap in r²SCAN of an oxide of Bi is typically within about 10% of the measured edge of absorption."]}, "run_times": {"this_property": ["The learned potential PET-OMat, first guess at the structure, which DFT may not use (14 atoms): 11 s on 4 vCPUs (AMD EPYC).", "The learned potential PET-OMat, screening and relaxations of candidate slabs, 3 runs (at most 128 atoms): from 68 s (1 face) to 15 min (12 faces) on 16 vCPUs (AMD EPYC), summing to 19 min.", "r²SCAN relaxation in a fixed cell, 8 runs (9 k-points, cell with vacuum): from 16 s (28 atoms, 7 steps) to 57 s (42 atoms, 10 steps) on 16 vCPUs (Intel Xeon), summing to 5.5 min.", "r²SCAN single point, 7 runs (cell with vacuum): from 13 s (70 atoms, 9 k-points) to 38 s (42 atoms, 12 k-points) on 16 vCPUs, summing to 2.4 min.", "r²SCAN single point, 8 runs: from 7 s (14 atoms, 54 k-points) to 40 s (28 atoms, 6 k-points, cell with vacuum) on 4 vCPUs, summing to 3.3 min.", "r²SCAN single point with band energies, 4 runs (cell with vacuum): from 41 s (42 atoms, 12 k-points, bands at 29 k-points) to 64 s (42 atoms, 16 k-points, bands at 24 k-points) on 16 vCPUs (Intel Xeon), summing to 3.6 min.", "r²SCAN single point with band energies, 2 runs (14 atoms, bands at 1 k-point): 5 s (48 k-points) and 5 s (45 k-points) on 4 vCPUs (AMD EPYC).", "HSE06 single point with band energies (14 atoms, 48 k-points, bands at 4 k-points): 27 s on 16 vCPUs (Intel Xeon).", "HSE06 single point, 4 runs (cell with vacuum): from 27 s to 39 s (both of those: 28 atoms, 6 k-points) on 16 vCPUs (Intel Xeon), summing to 2.3 min.", "Together these used 9.1 vCPU-hours.", "These runs were for 4 cuts of its faces together."]}}